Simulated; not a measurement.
{"material": "A free film of monoclinic (P2₁/c) ZrO2 with (-101) faces, 8 layers of cations thick, at +1.5% biaxial strain, bare", "series": ["A free film of monoclinic (P2₁/c) ZrO2 with (-101) faces, 8 layers of cations thick, bare. What changes is the strain.", "A free film of a compound in the phase monoclinic (P2₁/c) with (-101) faces, 8 layers of cations thick, at +1.5% biaxial strain, bare. What changes is the compound.", "A free film of ZrO2 with faces that come from the fluorite cube's {110}, 8 layers of cations thick, at +1.5% biaxial strain, bare. What changes is the phase and its face."], "method": "Plane-wave PAW DFT in VASP 6.6.1, with static nuclei and a 600 eV cutoff, on a neutral periodic film of Zr16O32 with 14 Å of vacuum and a dipole correction. It was cut from the crystal's r²SCAN+rVV10 structure (indexed on a cell of 5.130, 5.234 and 5.291 Å at 90.0°, 99.1° and 90.0°), with a face of 5.312 × 6.861 Å at 90.0°. Energies are on a 2×1 k-mesh that is shifted off Γ. Levels are on a 2×2 one with Γ, which can miss a band's edge, and so are HSE06's energies, as differences from r²SCAN+rVV10's. One-shot HSE06 is HSE06's energy and levels on r²SCAN+rVV10's orbitals, without self-consistency. There is no vibrational energy, substrate or electrode. The learned potential PET-MAD, with an electrostatic term of ours, relaxed 232 arrangements of a face on 1 cut between the layers of cations, with the inside held, and then 18 whole films. It also relaxed 6 starts made from the forms that like films take at another thickness or strain, in a smaller cell or in a like compound. With steps from PET-MAD, r²SCAN+rVV10 relaxed 1 structure. No larger cell was searched, and no other phase unless this film or a like one fell into it. Every atom was free, with no symmetry. The other functionals' values are single points on that structure and on its crystal's. By our own marks, a film keeps its phase if at most a twentieth of its middle layers' bonds break, as few are new, and as vectors they lie within 0.42 Å of the crystal's on average. A bond that moves by over 1.2 Å counts as broken.", "known_errors": ["r²SCAN+rVV10's bare surface energies, as means over Wulff shapes, against 17 measured on oxides, nearly all by calorimetry on powders: 28% off on average (our mark is 25%), and 7 are too large in size; the changes between them are 79% off (mark 50%), and 37 of 49 go the right way. This missed our marks. The measurements disagree too: monoclinic ZrO2 has 3.45 J/m² by its heat of solution (Radha et al., 2009), and 1.93 by that of adsorbing water (Drazin and Castro, 2015).", "r²SCAN+rVV10's shifts of the outer atoms, against 18 from diffraction on TiO2, Al2O3, MgO and ZnO: 64% off on average (our mark is 40%), and 12 are too large in size; 16 of 18 have the right sign. This missed our marks.", "The crystals' ionisation energies in HSE06, one-shot or self-consistent, against 9 from photoemission on oxides and GaN: 7% off on average (our mark is 10%), and 3 are too large in size; the changes between them are 71% off (mark 50%), and 24 of 27 go the right way. This missed our marks.", "A search with twice the effort, from another seed, found a lower form, by over 0.02 J/m², in 0 of 40 bare films that keep their phase. The largest gain was 0.00 J/m², or 0% of their mean surface energy.", "The records give the forms so found, but a film with no such start may have missed as much.", "In PBEsol, Quantum ESPRESSO's energies for each area differ from VASP's by 1.1% on average, in 82 of our bare films.", "On average over the 319 of our bare ZrO2 films that had both, one-shot HSE06 differs from self-consistent HSE06 by 0.2% in the energy for each area, +0.05 eV (+0.6%) in the ionisation energy and +0.12 eV (+2.4%) in the gap."], "thickness_at_the_crystal's_density_nm": 1.56, "r²SCAN+rVV10_phase": "Of the 78 bonds that its middle has as cut, it has broken 0, and it has made 0 new. As vectors they lie 0.18 Å from the crystal's. The coordination there is 6.8. So it keeps its phase.", "energies": {"about": "The film's energy over that of its crystal under the same strain, for the area of its two faces, so it's their mean.", "surface_energy_J_per_m2": {"r²SCAN+rVV10": 1.572, "r²SCAN": 1.386, "PBEsol": 1.262, "LDA": 1.424, "one-shot HSE06": 1.286, "HSE06": 1.286, "spread_as_percent_of_the_main_value": 20}, "the_compound's_usual_phase": "monoclinic (P2₁/c)", "the_film's_energy_over_that_phase's_crystal_meV_per_cation": {"r²SCAN+rVV10": 464.3, "r²SCAN": 409.1, "PBEsol": 384.5, "LDA": 446.3, "one-shot HSE06": 391.6, "HSE06": 391.5}, "its_own_crystal's_part_of_that_meV_per_cation": {"r²SCAN+rVV10": 17.3, "r²SCAN": 14.9, "PBEsol": 25.7, "LDA": 41.5, "one-shot HSE06": 25.8, "HSE06": 25.8}}, "r²SCAN+rVV10_stress": {"about": "The film's stress beyond its crystal's, as the mean of its two faces. It's positive where a face would shrink, and x is along the cell's first axis.", "surface_stress_N_per_m": {"xx": -3.97, "yy": 1.19, "xy": -0.02}, "the_crystal's_own_GPa": {"xx": 5.58, "yy": 5.13, "xy": 0.02}}, "levels_eV": {"the_top's_vacuum_over_the_bottom's": {"r²SCAN+rVV10": 0.0, "r²SCAN": 0.0, "PBEsol": 0.0, "LDA": 0.0, "HSE06": 0.0}, "about_the_edges": "Against the vacuum beside each face. The film's own edges are its last filled and first empty levels, wherever in the film they lie. The crystal's edges are those of the bulk, placed by the mean potential at the middle layers' cations, so they leave out surface states and confinement.", "the_film's_own_edges": {"r²SCAN+rVV10": {"top": {"ionisation_energy": 6.62, "electron_affinity": 2.24}, "bottom": {"ionisation_energy": 6.62, "electron_affinity": 2.24}, "gap": 4.38}, "one-shot HSE06": {"top": {"ionisation_energy": 7.37, "electron_affinity": 1.78}, "bottom": {"ionisation_energy": 7.37, "electron_affinity": 1.78}, "gap": 5.59}, "HSE06": {"top": {"ionisation_energy": 7.3, "electron_affinity": 1.82}, "bottom": {"ionisation_energy": 7.3, "electron_affinity": 1.82}, "gap": 5.48}}, "the_crystal's_edges": {"r²SCAN+rVV10": {"top": {"ionisation_energy": 6.61, "electron_affinity": 2.39}, "bottom": {"ionisation_energy": 6.61, "electron_affinity": 2.39}, "gap": 4.22}, "one-shot HSE06": {"top": {"ionisation_energy": 7.34, "electron_affinity": 1.95}, "bottom": {"ionisation_energy": 7.34, "electron_affinity": 1.95}, "gap": 5.39}, "HSE06": {"top": {"ionisation_energy": 7.26, "electron_affinity": 1.96}, "bottom": {"ionisation_energy": 7.26, "electron_affinity": 1.96}, "gap": 5.3}}}, "r²SCAN+rVV10_structure": {"about": "Coordinations are Hoppe's effective ones, with their weighted bond lengths. An anion's charge is Bader's, with its hydrogens'. A face's anions are those down to 1.2 Å under its outer layer of cations.", "space_group_within_0.05_A": "P2_1", "its_cut_leaves_two_like_faces": true, "the_crystal": {"coordination": 6.7, "bond_A": 2.153, "bader_charge_e": 2.68, "anions": ["4 O on 3 cations at 2.11 Å, -1.31 e", "4 O on 4 cations at 2.22 Å, -1.36 e"]}, "layers_of_cations_from_the_top": {"coordination": [4.8, 6.7, 7.0, 6.7, 6.7, 7.0, 6.7, 4.8], "bond_A": [2.049, 2.149, 2.177, 2.15, 2.15, 2.177, 2.149, 2.048], "bader_charge_e": [2.59, 2.66, 2.67, 2.68, 2.68, 2.67, 2.66, 2.59]}, "spacings_between_them_A": [1.702, 1.832, 1.972, 1.862, 1.972, 1.831, 1.702], "their_changes_from_the_crystal's_percent": [-12.6, -5.9, 1.3, -4.3, 1.4, -5.9, -12.5], "each_face's_anions_and_any_foreign_ones_inside": {"top": ["1 O on 2 cations at 2.01 Å, -1.30 e", "3 O on 3 cations at 2.12 Å, -1.31 e"], "bottom": ["1 O on 2 cations at 2.01 Å, -1.30 e", "3 O on 3 cations at 2.12 Å, -1.31 e"]}, "cell_A": [[5.312, 0.0, 0.0], [0.0, 6.861, 0.0], [0.0, 0.0, 28.8]], "fractional_positions": {"O": "0.0151 0.8171 0.7569; 0.7566 0.3564 0.7371; 0.2280 0.3111 0.7267; 0.6067 0.0412 0.7008; 0.7266 0.6334 0.6728; 0.0979 0.9676 0.6687; 0.2534 0.5883 0.6654; 0.8773 0.3146 0.6395; 0.4001 0.1718 0.6230; 0.7550 0.8851 0.6032; 0.2410 0.8174 0.5910; 0.6393 0.5600 0.5688; 0.1345 0.4089 0.5644; 0.7472 0.1462 0.5386; 0.2618 0.0820 0.5283; 0.8662 0.8194 0.5023; 0.3660 0.6606 0.4978; 0.7618 0.3980 0.4717; 0.2473 0.3338 0.4614; 0.6345 0.0709 0.4356; 0.1391 0.9198 0.4312; 0.7409 0.6625 0.4090; 0.2552 0.5949 0.3968; 0.9004 0.3081 0.3770; 0.3775 0.1654 0.3604; 0.7534 0.8917 0.3346; 0.5984 0.5123 0.3313; 0.2266 0.8466 0.3271; 0.1068 0.4388 0.2992; 0.7284 0.1691 0.2733; 0.2569 0.1238 0.2629; 0.5150 0.6631 0.2431", "Zr": "0.9654 0.0788 0.7255; 0.0025 0.5669 0.7215; 0.5194 0.3427 0.6766; 0.4615 0.8612 0.6522; 0.9590 0.5979 0.6066; 0.0427 0.1139 0.5950; 0.5386 0.8590 0.5394; 0.4658 0.3640 0.5252; 0.9658 0.1160 0.4747; 0.0386 0.6210 0.4606; 0.5428 0.3661 0.4050; 0.4591 0.8820 0.3933; 0.9617 0.6188 0.3478; 0.0194 0.1374 0.3234; 0.5027 0.9134 0.2785; 0.4654 0.4014 0.2745"}}, "run_times": ["a crystal's r²SCAN+rVV10 relaxation in VASP, with steps from PET-MAD, 10 runs (12 to 24 atoms): 274 to 1,537 s each on 16 vCPUs (AMD EPYC, Intel Xeon).", "a crystal's r²SCAN+rVV10 relaxation in VASP, with steps from PET-MAD, 3 runs (12 atoms): 330 to 446 s each on 8 vCPUs (AMD EPYC, Intel Xeon).", "a search of the faces with the learned potential PET-MAD, 2 runs (48 atoms): 114 to 207 s each on 16 vCPUs (Intel Xeon).", "a film's r²SCAN+rVV10 relaxation in VASP, with steps from PET-MAD (48 atoms): 712 s on 16 vCPUs (AMD EPYC).", "relaxations with the learned potential PET-MAD (48 atoms): 35 s on 8 vCPUs (AMD EPYC).", "a film's single points in VASP, in r²SCAN+rVV10, r²SCAN, PBEsol and the LDA, with Bader's charges by critic2 (48 atoms): 752 s on 16 vCPUs (AMD EPYC).", "a film's one-shot HSE06 single point in VASP, after one in r²SCAN+rVV10 (48 atoms): 780 s on 16 vCPUs (AMD EPYC).", "a film's HSE06 single point in VASP, after one in r²SCAN+rVV10 (48 atoms): 4,849 s on 32 vCPUs (AMD EPYC).", "a crystal's single points in VASP, in r²SCAN+rVV10, r²SCAN, PBEsol and the LDA, with Bader's charges by critic2, 2 runs (12 atoms): 153 to 166 s each on 8 vCPUs (AMD EPYC).", "a crystal's one-shot HSE06 single point in VASP, after one in r²SCAN+rVV10, 3 runs (12 atoms): 153 to 197 s each on 8 vCPUs (AMD EPYC).", "a crystal's HSE06 single point in VASP, after one in r²SCAN+rVV10, 2 runs (12 atoms): 715 to 1,122 s each on 16 vCPUs (AMD EPYC).", "a crystal's single points in VASP, in r²SCAN+rVV10, r²SCAN, PBEsol and the LDA, with Bader's charges by critic2 (12 atoms): 179 s on 16 vCPUs (AMD EPYC).", "a crystal's HSE06 single point in VASP, after one in r²SCAN+rVV10 (12 atoms): 1,148 s on 32 vCPUs (AMD EPYC)."]}